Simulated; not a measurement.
{"formula": "Li4SrN2", "space_group": "I4_1/amd", "property": "lattice thermal conductivity", "of": {"temperature_K": 300}, "method": {"name": "the phonons' Boltzmann equation with three-phonon, four-phonon and isotope scattering, and wave-like tunnelling between branches, on forces from r²SCAN", "program": "The DFT code, phono3py 4.13 and FourPhonon 1.3, with our own scripts for the force constants", "known_error": "In our test of r²SCAN near 300 K on 44 crystals that are bonded in three dimensions, it lay typically 13% above single crystals' measured values and 50% above polycrystals', and one in ten was off by a factor of 2."}, "notes": ["The crystal is taken as perfectly ordered, and any mixing of its elements on one kind of site, as in a solid solution, would usually lower the conductivity, and greatly if their masses differ widely.", "The conductivity is a mean over directions, for the perfect lattice as it is at 0 K, whether or not that survives to this temperature.", "The force constants were fitted to the forces in 72 randomly displaced supercells, with Born charges found by perturbation theory with r²SCAN.", "The strongest bonds set the cubic forces' share, which says little of a loosely held atom.", "The carriers' medians are weighted by the heat that each mode carries, and that of the free path needn't be the product of the other two. These medians follow whichever modes still carry the heat, so more scattering can raise them.", "The carriers' speed along a direction is only its part that way, and the figures that name no direction are of the mean.", "Branches are counted from the lowest at each wavevector.", "The phonons' mesh has 486 wavevectors, and a listed mode's share of the heat is that of all its equivalent wavevectors together. The modes nearest Γ also stand for the longer waves that the mesh misses, so their shares, and those of the lowest frequencies, depend on the mesh.", "Tunnelling between branches is in the conductivity, and is left out of the shares of the heat and of the medians.", "The grains' walls are taken to scatter every phonon. The values by axis within one grain have the bulk crystal's tunnelling.", "Wavevectors q are in the reciprocal axes of the conventional cell.", "The remaining notes are on the crystal's structure and ground state.", "The gap in r²SCAN is typically 20 to 30% too narrow, by our tests."], "values": {"conductivity_W_per_m_K": 7.9, "conductivity_by_axis_W_per_m_K": {"a": 10, "b": 10, "c": 3.6}, "isotopically_pure_conductivity_W_per_m_K": 8.1, "conductivity_in_100_nm_grains_W_per_m_K": 6.3, "conductivity_by_axis_within_one_100_nm_grain_W_per_m_K": {"a": 8.5, "b": 8.5, "c": 2.0}, "frequency_below_which_heat_is_carried_in_100_nm_grains_cm-1": {"50%": 159, "90%": 406}, "percent_of_heat_by_the_lowest_three_branches_in_100_nm_grains": 36, "lattice_thermal_diffusivity_mm2_per_s": 3.5, "isochoric_heat_capacity_MJ_per_m3_K": 2.29, "heat_carriers": {"median_free_path_nm": 17, "median_speed_km_per_s": 3.3, "median_lifetime_ps": 3.8, "percent_of_heat_capacity_that_carries_half_the_heat": 3.2}, "heat_carriers_along_the_best_direction": {"median_speed_km_per_s": 3.1, "median_lifetime_ps": 2.8, "percent_of_heat_capacity_that_carries_half_the_heat": 1.9}, "heat_carriers_along_the_worst_direction": {"median_speed_km_per_s": 3.0, "median_lifetime_ps": 20, "percent_of_heat_capacity_that_carries_half_the_heat": 0.13}, "frequency_below_which_heat_is_carried_cm-1": {"50%": 110, "90%": 373}, "percent_of_heat_by_frequency_cm-1": {"0 to 50": 19, "50 to 100": 27, "100 to 150": 9, "150 to 200": 13, "200 to 250": 13, "250 to 300": 3, "300 to 350": 5, "350 to 400": 3, "400 to 450": 4, "over 450": 4}, "percent_of_heat_by_branch": {"1": 20, "2": 16, "3": 10, "4": 3, "5": 3, "6": 1, "7 to 42": 47}, "modes_that_carry_the_most_heat": [{"branch": 2, "at": "q = (1/9, 0, 1/3)", "equivalent_wavevectors": 8, "frequency_cm-1": 39, "speed_km_per_s": 4.2, "lifetime_ps": 20, "percent_of_heat": 3.5}, {"branch": 1, "at": "q = (1/9, 0, 1/3)", "equivalent_wavevectors": 8, "frequency_cm-1": 27, "speed_km_per_s": 2.3, "lifetime_ps": 50, "percent_of_heat": 2.6}, {"branch": 3, "at": "q = (1/9, 0, 1/3)", "equivalent_wavevectors": 8, "frequency_cm-1": 65, "speed_km_per_s": 4.8, "lifetime_ps": 10, "percent_of_heat": 2.3}, {"branch": 1, "at": "q = (1/9, 0, 0)", "equivalent_wavevectors": 4, "frequency_cm-1": 24, "speed_km_per_s": 2.3, "lifetime_ps": 60, "percent_of_heat": 1.8}, {"branch": 2, "at": "q = (1/9, 0, 0)", "equivalent_wavevectors": 4, "frequency_cm-1": 30, "speed_km_per_s": 3.2, "lifetime_ps": 30, "percent_of_heat": 1.8}, {"branch": 3, "at": "q = (0, 0, 1/3)", "equivalent_wavevectors": 2, "frequency_cm-1": 30, "speed_km_per_s": 7.1, "lifetime_ps": 41, "percent_of_heat": 1.7}, {"branch": 3, "at": "q = (1/9, 0, 0)", "equivalent_wavevectors": 4, "frequency_cm-1": 64, "speed_km_per_s": 5.4, "lifetime_ps": 10, "percent_of_heat": 1.6}, {"branch": 2, "at": "q = (0, 0, 1/3)", "equivalent_wavevectors": 2, "frequency_cm-1": 13, "speed_km_per_s": 3.0, "lifetime_ps": 220, "percent_of_heat": 1.6}], "heat_capacity_weighted_anharmonic_linewidth_percent_of_frequency": 2.3, "cubic_forces_at_classical_thermal_displacements_percent_of_harmonic": 18, "four_phonon_percent_of_heat_carrying_phonons_scattering": 6, "tunnelling_percent_of_conductivity": 8}, "structure": {"origin_choice": 2, "cell": {"a": 3.797, "c": 26.859}, "sites": [["Li", "8e", 0, 0.25, 0.3029], ["Li", "8e", 0, 0.25, 0.7711], ["Sr", "4a", 0, 0.75, 0.125], ["N", "8e", 0, 0.25, 0.0567]], "relaxed_in": "r²SCAN", "starting_structure": "a calculated one from the Materials Project"}, "ground_state": {"method": "r²SCAN", "program": "dft", "energy_above_hull_meV_per_atom": 0, "magnetic_order": "none"}, "notes_on_the_results": {"notes": ["The conductivity would be 6% higher without four-phonon scattering, and unchanged in the relaxation-time approximation.", "Our own correction for the longest sound waves, which phono3py's mesh samples poorly, gives 5% of the conductivity.", "Tunnelling isn't calculated again for the mean values without four-phonon scattering, with one isotope of each element and in grains, but is held at 0.65 W/(m K).", "By the fitted force constants, the lowest optical mode at Γ is 71 cm⁻¹, moving the atoms mostly perpendicular to c, with 88% of its kinetic energy on Sr; and the lowest mode of the waves that double the cell, at the zone-boundary point q = (0, 0, 1), is 32 cm⁻¹, moving the atoms mostly perpendicular to c, with 69% of its kinetic energy on Sr, 16% on N and 15% on Li. Under 40 cm⁻¹ the fit can be off by tens of cm⁻¹, and can hide a weak instability.", "A separate calculation of its harmonic spectrum, by frozen waves, found no imaginary mode at its own wavevectors."]}, "run_times": {"this_property": ["Drawing of randomly displaced supercells: 1 s on 4 vCPUs (Intel Xeon).", "r²SCAN single point, 76 runs: from 7 s (42 atoms, 12 k-points) to 19 s (70 atoms, 12 k-points) on 16 vCPUs, summing to 15 min.", "r²SCAN DFPT permittivity and Born charges with their ground state (14 atoms, 81 k-points, further k-points of its own for the field's response): 14 s on 16 vCPUs (AMD EPYC).", "phono3py and FourPhonon, phonon Boltzmann transport with three-phonon scattering and randomly sampled four-phonon processes, after a fit of force constants to given forces (14 atoms, 486 three-phonon q-points): 3.3 min on 16 vCPUs (Intel Xeon).", "Together these used 5.0 vCPU-hours."]}}